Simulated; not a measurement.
{"formula": "Co2TiSi", "space_group": "Fm-3m", "property": "magnetocrystalline anisotropy and orbital moments", "method": {"name": "r²SCAN with spin–orbit coupling, by second variation with a local stand-in for r²SCAN's exchange–correlation kernel in the spins' response", "program": "dft", "known_error": "We haven't tested its orbital moments against measurements."}, "notes": ["Orbital moments are means over a site's atoms, within atomic spheres, in second variation, and positive where parallel to the atom's spin.", "The finest k-mesh has 729 points, with 39 empty bands and a smearing of 0.1 eV.", "The remaining notes are on the crystal's structure and ground state.", "r²SCAN can give a metal moments that are too large, or that the real one lacks, and can choose the wrong order."], "values": {"anisotropy_constant_MJ_per_m3": null, "spin_magnetisation_T": 0.5, "orbital_moments_μB": {"spins along a": {"Co": 0.024, "Ti": -0.01}}}, "measured": ["Measured: saturation moment per atom 0.49 μB (L2_1)."], "structure": {"cell": {"a": 5.714}, "sites": [["Co", "8c", 0.25, 0.25, 0.25], ["Ti", "4a", 0, 0, 0], ["Si", "4b", 0.5, 0.5, 0.5]], "relaxed_in": "r²SCAN", "starting_structure": "a calculated one from the Materials Project"}, "ground_state": {"method": "r²SCAN", "program": "dft", "energy_above_hull_meV_per_atom": 0, "magnetic_order": "ferromagnetic"}, "notes_on_the_results": {"notes": ["Spin–orbit coupling is added to the collinear state by second variation. In r²SCAN the spin moments within atomic spheres are Co 1.17, Ti −0.13 μB.", "The crystal and its order are cubic, so to second order in the coupling no direction is favoured. The fourth-order constant that is left isn't calculated. In a metal it is usually some hundredths of a MJ/m³, but can be much more where an atom has a large orbital moment."]}, "run_times": {"this_property": ["r²SCAN single point with force-theorem magnetic anisotropy (4 atoms, 9×9×9 k-mesh, spin-polarised): 9 s on 4 vCPUs (AMD EPYC)."]}}